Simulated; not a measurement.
{"formula": "Ba6AgTe2I3", "space_group": "C2/m", "property": "relaxed structure and formation energy", "method": {"name": "r²SCAN+rVV10", "program": "dft"}, "notes": ["A learned potential took the relaxation's first steps, and DFT finished it. No distortion of lower symmetry was looked for, except any that an order of spins or orbitals brings, so the crystal may be unstable against one.", "The values with spin–orbit coupling rest on a further run, with no atom moved and the spins started along c. All the others leave it out.", "The hull is built from a list of measured and predicted phases of these elements, in the same method. Most of those were relaxed by a learned potential and then loosely by DFT, which in a few left the potential's cell as it was.", "In our tests the cohesive energies of 22 transition metals missed by 0.4 eV per atom on average, and a compound carries its elements' errors in proportion.", "The states at the Fermi level are averaged over about 0.1 eV.", "A label such as Ba1 counts that element's sites, in the structure's order.", "Our list of phases has no other structure of this formula, so none was compared.", "r²SCAN+rVV10 can give a metal moments that are too large, or that the real one lacks, and can choose the wrong order."], "values": {"formation_energy_eV_per_atom": -1.533, "energy_above_hull_meV_per_atom": 22, "cohesive_energy_eV_per_atom": 3.69, "band_gap_eV": 0.0, "states_at_fermi_level_per_eV_per_atom": 0.32, "unenhanced_sommerfeld_coefficient_mJ_per_K2_per_mol_of_atoms": 0.74, "density_g_per_cm3": 5.06, "volume_Å3_per_atom": 42.86, "magnetic_order": "antiferromagnetic", "kind_of_order_is_decided_in_this_method": true, "net_moment_μB_per_formula_unit": 0.0, "formation_energy_with_spin_orbit_eV_per_atom": -1.524, "band_gap_with_spin_orbit_eV": 0.0, "states_at_fermi_level_with_spin_orbit_per_eV_per_atom": 0.32, "dimensions_of_bonding": 3, "is_polar": false, "nearest_neighbours_Å": {"Ag–Ba": 3.31, "Ba–Te": 3.44, "Ba–I": 3.58}, "neighbours": {"Ag": "6 Ba (4 at 3.31 and 2 at 3.34 Å) [octahedron]", "Ba1": "1 Ag at 3.34 Å, 2 Te at 3.45 Å and 3 I (2 at 3.63 and 1 at 3.66 Å)", "Ba2": "1 Ag at 3.31 Å, 2 Te at 3.44 and 3.45 Å and 3 I (2 at 3.58 and 1 at 3.61 Å)", "Te": "6 Ba (2 at 3.44 and 4 at 3.45 Å)", "I1": "6 Ba (4 at 3.58 and 2 at 3.66 Å)", "I2": "6 Ba (2 at 3.58, 2 at 3.61 and 2 at 3.63 Å)"}, "lowest_mixture_of_other_formulas": [{"formula": "Ba2TeI", "space_group": "R-3m", "share_of_atoms": 0.667, "formation_energy_eV_per_atom": -1.876, "structure_is_from": "Alexandria"}, {"formula": "Ba2Ag2I", "space_group": "R-3m", "share_of_atoms": 0.208, "formation_energy_eV_per_atom": -0.83, "structure_is_from": "Alexandria"}, {"formula": "BaI2", "space_group": "Pnma", "share_of_atoms": 0.062, "formation_energy_eV_per_atom": -2.096, "structure_is_from": "the Materials Project"}, {"formula": "Ba", "share_of_atoms": 0.062}], "energy_above_that_mixture_meV_per_atom": 22}, "structure": {"cell": {"a": 8.617, "b": 14.889, "c": 8.512, "beta": 109.64}, "sites": [["Ag", "2a", 0, 0, 0], ["Ba", "4i", 0.244, 0, 0.7675], ["Ba", "8j", 0.2358, 0.161, 0.2256], ["Te", "4g", 0, 0.3348, 0], ["I", "2d", 0, 0.5, 0.5], ["I", "4h", 0, 0.1754, 0.5]], "relaxed_in": "r²SCAN+rVV10", "before_relaxation": {"source": "a calculated one from the Alexandria database", "space_group": "C2/m", "cell": {"a": 8.69, "b": 15.04, "c": 8.711, "beta": 109.41}, "sites": [["Ag", "2a", 0, 0, 0], ["Ba", "4i", 0.2481, 0, 0.7712], ["Ba", "8j", 0.2361, 0.1621, 0.2238], ["Te", "4g", 0, 0.3344, 0], ["I", "2d", 0, 0.5, 0.5], ["I", "4h", 0, 0.1739, 0.5]]}}, "notes_on_the_results": {"notes": ["Through its 2 Te and 3 I, each Ba shares edges with 8 Ba, and corners with 9 Ba (Ba–Te/I–Ba 83 to 180°). That count leaves out Ag.", "The formation energy is relative to fcc Ag, bcc Ba, trigonal Te and solid I₂."], "on_the_method": {"known_error": "On compounds with a large volume per atom in our tests, it missed measured formation enthalpies by 0.06 eV per atom and volumes by 1.7% on average. Its competing phases and elements may have used any of our builds. Put on one zero, their energies agreed within 0.13 meV per atom in nine of ten, but about one magnetic run in fifty ended in another state."}}, "run_times": {"relaxation_and_ground_state": ["The learned potential PET-MAD, first guess at the structure, which DFT may not use (12 atoms): 12 s on 4 vCPUs (AMD EPYC).", "r²SCAN+rVV10 single point, 8 runs: from 5 s (12 atoms, 4×4×4 k-mesh, light settings) to 44 s (24 atoms, 32 k-points, spin-polarised, light settings) on 16 vCPUs, summing to 3.5 min.", "r²SCAN+rVV10 relaxation, 3 runs (spin-polarised): from 42 s (12 atoms, 192 k-points, 2 steps) to 87 s (24 atoms, 108 k-points, 4 steps) on 16 vCPUs, summing to 3.3 min.", "r²SCAN+rVV10 single point with band energies (24 atoms, 108 k-points, bands at 93 k-points, spin-polarised): 5.9 min on 16 vCPUs (Intel Xeon).", "r²SCAN+rVV10 single point with density of states (24 atoms, 24 k-points, 192-point k-mesh for the density of states, spin-polarised): 1.7 min on 16 vCPUs (Intel Xeon).", "r²SCAN+rVV10+SOC single point with density of states (24 atoms, 24 k-points, 192-point k-mesh for the density of states): 7.5 min on 16 vCPUs (Intel Xeon).", "Together these used 5.8 vCPU-hours."]}}